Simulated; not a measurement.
{"formula": "Na2Y3(TeO3)4Cl3", "space_group": "C2/c", "property": "band gap under pressure", "method": {"name": "r²SCAN, from cells of slightly less and more volume with the shape and atoms relaxed, at 0 K", "program": "dft", "known_error": "In our tests of r²SCAN on nine mostly stiff crystals without moments, the gap's dE/d ln V was on average 1.0 eV from the measured one and its dE/dP 7 meV per GPa, though a soft crystal's error per GPa can be many times that."}, "notes": ["The slopes leave out spin–orbit coupling, which can change them.", "The remaining notes are on the crystal's structure and ground state.", "The gap in r²SCAN is typically 20 to 30% too narrow, by our tests."], "caution": "Some of these results are doubtful; see the notes after them.", "structure": {"cell": {"a": 23.866, "b": 5.535, "c": 16.63, "beta": 133.95}, "sites": [["Na", "8f", 0.1648, 0.2126, 0.0682], ["Y", "4e", 0, 0.7508, 0.25], ["Y", "8f", 0.001, 0.2505, 0.0852], ["Te", "8f", 0.133, 0.2022, 0.6972], ["Te", "8f", 0.1355, 0.3027, 0.404], ["Cl", "4c", 0.25, 0.25, 0], ["Cl", "8f", 0.2484, 0.2449, 0.6672], ["O", "8f", 0.067, 0.0778, 0.7117], ["O", "8f", 0.0689, 0.4448, 0.5909], ["O", "8f", 0.0708, 0.4263, 0.2574], ["O", "8f", 0.074, 0.0517, 0.3864], ["O", "8f", 0.0847, 0.0174, 0.0769], ["O", "8f", 0.0864, 0.4815, 0.9274]], "relaxed_in": "r²SCAN", "starting_structure": "a calculated one from the Materials Project"}, "values": {"gap_slope_with_pressure_meV_per_GPa": 6.5, "gap_slope_with_log_volume_eV": -0.31, "least_direct_gap_slope_with_log_volume_eV": -0.31, "hydrostatic_bulk_modulus_GPa": 48.0}, "ground_state": {"method": "r²SCAN", "program": "dft", "energy_above_hull_meV_per_atom": 0, "band_gap_eV": 3.95, "band_gap_with_spin_orbit_eV": 3.91, "magnetic_order": "none"}, "notes_on_the_results": {"notes": ["With 2% less and more volume (steps of 0.02 in ln V), and the shape and atoms relaxed, the pressure changes by +1.03 and −0.89 GPa, which is a bulk modulus of 48.0 GPa. Each 1% of volume changes a by 0.35%, b by 0.22% and c by 0.21%, and the angles too.", "The r²SCAN gap changes by +5 meV when squeezed and by −8 meV when stretched, so dE/d ln V is −0.31 eV and dE/dP is 6.5 meV per GPa.", "The gap stays direct, so the least direct gap has nearly the same slope.", "A slope of under 1 eV in the volume is within the method's error, so even its sign is unsure."]}, "run_times": {"this_property": ["r²SCAN relaxation in a fixed cell, 9 runs (48 atoms, 60 k-points): from 31 s (5 steps) to 2.1 min (6 steps) on 16 vCPUs, summing to 12 min.", "r²SCAN single point with band energies, 3 runs (48 atoms, 12 k-points, bands at 13 k-points): 16 to 21 s each on 16 vCPUs (Intel Xeon), summing to 57 s.", "Together these used 3.4 vCPU-hours."]}}